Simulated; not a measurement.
{"material": "V3PN", "structure_type": "space group Cmcm", "space_group": "Cmcm (63)", "method": "Plane-wave PAW DFT, on a perfect, fully ordered crystal. r²SCAN, PBEsol and RPBE each relaxed it at 0 K within its space group, and searched its primitive cell for a lower electronic or magnetic state. Each keeps its own lattice. The main method is r²SCAN, whose lattice and moments any further method takes, with no such search. Spin–orbit coupling is left out unless it's named. Each film or square line is a flawless single crystal at 295 K, with the bulk's bands, and with walls that are assumed to scatter every electron diffusely. Grain boundaries, liners, surface states and confinement are left out, so the narrowest widths only show that model's limit. It's solved in the relaxation-time approximation, in which each state takes the transport time of the nearest patch of the Fermi surface in the bulk's full Boltzmann solution for scattering by phonons. A mean is over 192 evenly spread orientations, as for long grains in series.", "lab_check": "This model passed its lab check on elemental metals' films. With diffuse faces the main method differed from 16 measured rises in resistivity of thin single-crystal films, of 6 elemental metals and nearly all from one laboratory, by 39% on average (12 too low), where our limit for passing is 50%, and gave about half of the one magnet's. It differed from 12 less certain values by a factor of 1.5 on average. An earlier study of this model missed a stricter limit on more films. Lines are unchecked. No compound has a firm check.", "conventional_cell_by_method": {"r²SCAN": {"a_A": 3.0991, "b_A": 9.656, "c_A": 7.3368}, "PBEsol": {"a_A": 3.0738, "b_A": 9.5984, "c_A": 7.3176}, "RPBE": {"a_A": 3.1264, "b_A": 9.8152, "c_A": 7.4055}}, "primitive_cell_in_r²SCAN": {"vectors_A": [[1.5495, -4.828, 0.0], [1.5495, 4.828, 0.0], [0.0, 0.0, 7.3368]], "fractional_sites": [["V", 0.9342, 0.0658, 0.25], ["V", 0.0658, 0.9342, 0.75], ["V", 0.6346, 0.3654, 0.0511], ["V", 0.3654, 0.6346, 0.5511], ["V", 0.6346, 0.3654, 0.4489], ["V", 0.3654, 0.6346, 0.9489], ["P", 0.2524, 0.7476, 0.25], ["P", 0.7476, 0.2524, 0.75], ["N", 0.0, 0.0, 0.0], ["N", 0.0, 0.0, 0.5]]}, "doubts": ["Some of these results are doubtful; see the notes after them."], "largest_difference_from_a_fuller_solution_on_the_Cartesian_axes_at_5_to_20_nm_percent": {"r²SCAN": 3.9, "PBEsol": 2.9, "RPBE": 3.5}, "widths_nm": [2, 3, 4, 5, 7, 10, 15, 20, 30, 50], "mean_resistivity_uohm_cm": {"r²SCAN": {"bulk": 67.7, "film": [99.6, 88.8, 83.3, 80.0, 76.2, 73.5, 71.5, 70.5, 69.5, 68.8], "line": [131.0, 109.0, 98.3, 91.9, 84.6, 79.2, 75.2, 73.3, 71.3, 69.9]}, "PBEsol": {"bulk": 82.3, "film": [112.0, 102.0, 96.8, 93.7, 90.2, 87.7, 85.8, 84.9, 84.0, 83.3], "line": [141.0, 121.0, 111.0, 105.0, 98.0, 93.1, 89.3, 87.5, 85.7, 84.4]}, "RPBE": {"bulk": 99.4, "film": [130.0, 120.0, 114.0, 111.0, 108.0, 105.0, 103.0, 102.0, 101.0, 100.0], "line": [160.0, 139.0, 129.0, 122.0, 116.0, 110.0, 107.0, 105.0, 103.0, 102.0]}}, "least_and_most_of_the_orientations_tried_in_r²SCAN_uohm_cm": {"film": {"5 nm": [58.3, 117.0], "10 nm": [54.8, 105.0], "20 nm": [53.2, 99.0]}, "line": {"5 nm": [65.9, 135.0], "10 nm": [58.5, 113.0], "20 nm": [55.0, 103.0]}}, "by_top_face_in_r²SCAN_uohm_cm": {"(001), with the current along [100]": {"film": {"5 nm": 66.3, "10 nm": 61.8, "20 nm": 59.6}, "line": {"5 nm": 76.5, "10 nm": 66.6, "20 nm": 61.9}}, "(001), with the current at right angles to [100]": {"film": {"5 nm": 111.0, "10 nm": 102.0, "20 nm": 97.9}, "line": {"5 nm": 135.0, "10 nm": 113.0, "20 nm": 103.0}}, "(100), with the current along [001]": {"film": {"5 nm": 59.8, "10 nm": 55.5, "20 nm": 53.5}, "line": {"5 nm": 65.9, "10 nm": 58.5, "20 nm": 55.0}}, "(100), with the current at right angles to [001]": {"film": {"5 nm": 117.0, "10 nm": 105.0, "20 nm": 99.0}, "line": {"5 nm": 135.0, "10 nm": 113.0, "20 nm": 103.0}}, "(010), with the current along [100]": {"film": {"5 nm": 67.9, "10 nm": 62.5, "20 nm": 59.9}, "line": {"5 nm": 76.5, "10 nm": 66.6, "20 nm": 61.9}}, "(010), with the current at right angles to [100]": {"film": {"5 nm": 58.3, "10 nm": 54.8, "20 nm": 53.2}, "line": {"5 nm": 65.9, "10 nm": 58.5, "20 nm": 55.0}}, "(110), with the current along [1-10]": {"film": {"5 nm": 111.0, "10 nm": 100.0, "20 nm": 95.0}, "line": {"5 nm": 128.0, "10 nm": 108.0, "20 nm": 98.8}}, "(110), with the current at right angles to [1-10]": {"film": {"5 nm": 59.6, "10 nm": 55.4, "20 nm": 53.5}, "line": {"5 nm": 65.9, "10 nm": 58.5, "20 nm": 55.0}}, "(101), with the current along [10-1]": {"film": {"5 nm": 62.2, "10 nm": 57.1, "20 nm": 54.7}, "line": {"5 nm": 69.1, "10 nm": 60.5, "20 nm": 56.4}}, "(101), with the current at right angles to [10-1]": {"film": {"5 nm": 116.0, "10 nm": 104.0, "20 nm": 98.9}, "line": {"5 nm": 135.0, "10 nm": 113.0, "20 nm": 103.0}}, "(011), with the current along [100]": {"film": {"5 nm": 67.0, "10 nm": 62.1, "20 nm": 59.7}, "line": {"5 nm": 76.5, "10 nm": 66.7, "20 nm": 62.0}}, "(011), with the current at right angles to [100]": {"film": {"5 nm": 93.7, "10 nm": 85.6, "20 nm": 81.9}, "line": {"5 nm": 111.0, "10 nm": 93.8, "20 nm": 85.8}}, "(111), with the current along [1-10]": {"film": {"5 nm": 110.0, "10 nm": 99.8, "20 nm": 94.9}, "line": {"5 nm": 128.0, "10 nm": 108.0, "20 nm": 98.9}}, "(111), with the current at right angles to [1-10]": {"film": {"5 nm": 62.7, "10 nm": 57.6, "20 nm": 55.2}, "line": {"5 nm": 69.5, "10 nm": 60.9, "20 nm": 56.8}}}, "mean_resistivity_of_a_10_nm_line": {"range_across_methods_as_percent_of_their_mean": 33.0, "over_copper's_in_the_same_functional": {"r²SCAN": 9.75, "PBEsol": 11.6, "RPBE": 12.7}}, "mean_resistivity_of_a_5_nm_line": {"range_across_methods_as_percent_of_their_mean": 29.0, "over_copper's_in_the_same_functional": {"r²SCAN": 6.33, "PBEsol": 7.3, "RPBE": 7.93}}, "notes_on_the_results": {"doubts": ["In RPBE the program warned that its phonons hadn't converged with their meshes.", "By 295 K its mean free path is as short as 1.2 nm, or a few atomic spacings, where the Boltzmann equation is unreliable."]}, "run_times": ["relaxation of the crystal, with no result as it ran out of memory: 368 s on 32 vCPUs (Intel Xeon).", "r²SCAN relaxation of the crystal, with a search for lower electronic states, in the DFT code (10 atoms): 43 s on one H100.", "PBEsol relaxation of the crystal, with a search for lower electronic states, in the DFT code (10 atoms): 191 s on 32 vCPUs (AMD EPYC 9755).", "RPBE relaxation of the crystal, with a search for lower electronic states, in the DFT code (10 atoms): 166 s on 32 vCPUs (AMD EPYC).", "r²SCAN phonons and phonon-limited resistivity, in the DFT code (10 atoms): 348 s on one H100.", "PBEsol phonons and phonon-limited resistivity, in the DFT code (10 atoms): 224 s on one H100.", "RPBE phonons and phonon-limited resistivity, in the DFT code (10 atoms): 216 s on one H100."]}